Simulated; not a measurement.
{"series": "Responses to fields and strains: Fluorite oxides with 1 Sr on cation sites and 1 anion vacancy, in a cell of 32 formula units, as a (001) film at +2% strain", "what_changes": "the host", "about": "These values are gathered from the members' own records, and the series may have further members that aren't given here. A pair of members is compared in the methods that have both. The methods disagree on it if two put it in opposite orders, each by more than any stated margin, and it's otherwise too close to tell if one is within that margin. Signs are counted likewise. A percentage is null where the mean size is within the margin. Agreement between methods doesn't show that they're right.", "quantities": [{"quantity": "the polar phase's static permittivity normal to the film", "methods_and_checks": ["DFT, for one domain at 0 K, from structures that the learned potential PET-MAD proposed. Each functional has its own relaxations. Against measurements, the static permittivity of stress-free cells in r²SCAN+rVV10 had errors of −31 to +145% (8 values) in HfO2 and its alloys and −11 to +27% (6 values) in ZrO2 and its alloys."], "members": [{"member": "Hf0.5Zr0.5O2", "r²SCAN+rVV10": 26.9, "r²SCAN": 28.4, "PBEsol": 27.9, "LDA": 25.7}, {"member": "HfO2", "r²SCAN+rVV10": 24.3, "r²SCAN": 26.0, "PBEsol": 25.6, "LDA": 23.3}, {"member": "ZrO2", "r²SCAN+rVV10": 29.8, "r²SCAN": 31.3, "PBEsol": 30.8, "LDA": 28.2}], "agreement": {"margin": 0.3, "all methods": {"on_each_member's_sign": {"agree": 3, "disagree": 0}, "on_each_pair's_order": {"agree": 3, "disagree": 0}}, "r²SCAN against r²SCAN+rVV10": {"on_each_member's_sign": {"agree": 3, "disagree": 0}, "on_each_pair's_order": {"agree": 3, "disagree": 0}, "mean_difference": 1.57, "mean_absolute_difference_as_percent_of_the_mean_size": 5.8, "mean_absolute_difference_in_changes_between_members_as_percent_of_their_mean_size": 3.6}, "PBEsol against r²SCAN+rVV10": {"on_each_member's_sign": {"agree": 3, "disagree": 0}, "on_each_pair's_order": {"agree": 3, "disagree": 0}, "mean_difference": 1.1, "mean_absolute_difference_as_percent_of_the_mean_size": 4.1, "mean_absolute_difference_in_changes_between_members_as_percent_of_their_mean_size": 5.5}, "LDA against r²SCAN+rVV10": {"on_each_member's_sign": {"agree": 3, "disagree": 0}, "on_each_pair's_order": {"agree": 3, "disagree": 0}, "mean_difference": -1.27, "mean_absolute_difference_as_percent_of_the_mean_size": 4.7, "mean_absolute_difference_in_changes_between_members_as_percent_of_their_mean_size": 10.9}}}, {"quantity": "the polar phase's e33, in C/m²", "methods_and_checks": ["DFT, for one domain at 0 K, from structures that the learned potential PET-MAD proposed. Each functional has its own relaxations. Signs are for an axis along the polarisation, as counted from the fluorite structure. This quantity wasn't checked against measurements in HfO2 or ZrO2."], "members": [{"member": "Hf0.5Zr0.5O2", "r²SCAN+rVV10": -2.1, "r²SCAN": -2.11, "PBEsol": -2.01, "LDA": -2.1}, {"member": "HfO2", "r²SCAN+rVV10": -2.06, "r²SCAN": -2.19, "PBEsol": -2.01, "LDA": -2.0}, {"member": "ZrO2", "r²SCAN+rVV10": -2.18, "r²SCAN": -2.08, "PBEsol": -2.09, "LDA": -2.24}], "agreement": {"margin": 0.015, "all methods": {"on_each_member's_sign": {"agree": 3, "disagree": 0}, "on_each_pair's_order": {"agree": 0, "disagree": 3}}, "r²SCAN against r²SCAN+rVV10": {"on_each_member's_sign": {"agree": 3, "disagree": 0}, "on_each_pair's_order": {"agree": 0, "disagree": 3}, "mean_difference": -0.0133, "mean_absolute_difference_as_percent_of_the_mean_size": 3.8, "mean_absolute_difference_in_changes_between_members_as_percent_of_their_mean_size": 191.7}, "PBEsol against r²SCAN+rVV10": {"on_each_member's_sign": {"agree": 3, "disagree": 0}, "on_each_pair's_order": {"agree": 2, "disagree": 0, "too_close_to_tell": 1}, "mean_difference": 0.0767, "mean_absolute_difference_as_percent_of_the_mean_size": 3.6, "mean_absolute_difference_in_changes_between_members_as_percent_of_their_mean_size": 33.3}, "LDA against r²SCAN+rVV10": {"on_each_member's_sign": {"agree": 3, "disagree": 0}, "on_each_pair's_order": {"agree": 3, "disagree": 0}, "mean_difference": 0.0, "mean_absolute_difference_as_percent_of_the_mean_size": 1.9, "mean_absolute_difference_in_changes_between_members_as_percent_of_their_mean_size": 100.0}}}, {"quantity": "the polar phase's d33 with its plane clamped, in pm/V", "methods_and_checks": ["DFT, for one domain at 0 K, from structures that the learned potential PET-MAD proposed. Each functional has its own relaxations. Signs are for an axis along the polarisation, as counted from the fluorite structure. This quantity wasn't checked against measurements in HfO2 or ZrO2."], "members": [{"member": "Hf0.5Zr0.5O2", "r²SCAN+rVV10": -6.19, "r²SCAN": -6.28, "PBEsol": -6.16, "LDA": -6.23}, {"member": "HfO2", "r²SCAN+rVV10": -5.92, "r²SCAN": -6.55, "PBEsol": -6.06, "LDA": -5.75}, {"member": "ZrO2", "r²SCAN+rVV10": -6.65, "r²SCAN": -6.42, "PBEsol": -6.6, "LDA": -6.87}], "agreement": {"margin": 0.05, "all methods": {"on_each_member's_sign": {"agree": 3, "disagree": 0}, "on_each_pair's_order": {"agree": 1, "disagree": 2}}, "r²SCAN against r²SCAN+rVV10": {"on_each_member's_sign": {"agree": 3, "disagree": 0}, "on_each_pair's_order": {"agree": 1, "disagree": 2}, "mean_difference": -0.163, "mean_absolute_difference_as_percent_of_the_mean_size": 5.1, "mean_absolute_difference_in_changes_between_members_as_percent_of_their_mean_size": 117.8}, "PBEsol against r²SCAN+rVV10": {"on_each_member's_sign": {"agree": 3, "disagree": 0}, "on_each_pair's_order": {"agree": 3, "disagree": 0}, "mean_difference": -0.02, "mean_absolute_difference_as_percent_of_the_mean_size": 1.2, "mean_absolute_difference_in_changes_between_members_as_percent_of_their_mean_size": 26.0}, "LDA against r²SCAN+rVV10": {"on_each_member's_sign": {"agree": 3, "disagree": 0}, "on_each_pair's_order": {"agree": 3, "disagree": 0}, "mean_difference": -0.03, "mean_absolute_difference_as_percent_of_the_mean_size": 2.3, "mean_absolute_difference_in_changes_between_members_as_percent_of_their_mean_size": 53.4}}}, {"quantity": "the monoclinic phase's static permittivity normal to the film, with its long axis (when stress-free) in the film's plane and its twofold axis in the film's plane", "methods_and_checks": ["DFT, for one domain at 0 K, from structures that the learned potential PET-MAD proposed. Each functional has its own relaxations. Against measurements, the static permittivity of stress-free cells in r²SCAN+rVV10 had errors of −31 to +145% (8 values) in HfO2 and its alloys and −11 to +27% (6 values) in ZrO2 and its alloys."], "members": [{"member": "Hf0.5Zr0.5O2", "r²SCAN+rVV10": 20.9, "r²SCAN": 21.3, "PBEsol": 22.0, "LDA": 20.8}, {"member": "HfO2", "r²SCAN+rVV10": 19.6, "r²SCAN": 20.0, "PBEsol": 20.7, "LDA": 19.8}, {"member": "ZrO2", "r²SCAN+rVV10": 22.1, "r²SCAN": 22.6, "PBEsol": 23.1, "LDA": 21.8}], "agreement": {"margin": 0.2, "all methods": {"on_each_member's_sign": {"agree": 3, "disagree": 0}, "on_each_pair's_order": {"agree": 3, "disagree": 0}}, "r²SCAN against r²SCAN+rVV10": {"on_each_member's_sign": {"agree": 3, "disagree": 0}, "on_each_pair's_order": {"agree": 3, "disagree": 0}, "mean_difference": 0.433, "mean_absolute_difference_as_percent_of_the_mean_size": 2.1, "mean_absolute_difference_in_changes_between_members_as_percent_of_their_mean_size": 4.0}, "PBEsol against r²SCAN+rVV10": {"on_each_member's_sign": {"agree": 3, "disagree": 0}, "on_each_pair's_order": {"agree": 3, "disagree": 0}, "mean_difference": 1.07, "mean_absolute_difference_as_percent_of_the_mean_size": 5.1, "mean_absolute_difference_in_changes_between_members_as_percent_of_their_mean_size": 4.0}, "LDA against r²SCAN+rVV10": {"on_each_member's_sign": {"agree": 3, "disagree": 0}, "on_each_pair's_order": {"agree": 3, "disagree": 0}, "mean_difference": -0.0667, "mean_absolute_difference_as_percent_of_the_mean_size": 1.0, "mean_absolute_difference_in_changes_between_members_as_percent_of_their_mean_size": 20.0}}}]}